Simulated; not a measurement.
{"formula": "Li2O2", "space_group": "C2/m", "property": "Seebeck coefficient against doping and temperature", "of": {"carriers": "electrons"}, "method": {"name": "Boltzmann equation at a constant relaxation time, on HSE06's bands with spin–orbit coupling, as our own script fitted them to its levels and r²SCAN's", "program": "The DFT code and BoltzTraP2 26.3.1", "known_error": "In our only tests with gaps over 1 eV in r²SCAN, on three oxides and TiCoSb, whose gaps reach 2.2 eV, it fell short of all 14 measured coefficients, typically by a third."}, "notes": ["BoltzTraP2 interpolated the bands from 749 k-points that symmetry leaves distinct, and misses further points near the edges by about 1 meV.", "Each mass is that of one parabolic band with as many electrons and the same conductivity or Seebeck coefficient.", "The values without an axis are for grains of all orientations side by side. In so low a symmetry the axes are the conductivity's principal ones, which are found anew at each doping and temperature.", "While one sign of carrier conducts, the coefficient depends on how the relaxation time changes with energy, and not on its length. The second set of values has scattering in proportion to the density of states, which in doped crystals missed measurements by more, nearly always falling short, and sometimes had the wrong sign.", "The highest power factor is sought among the dopings of 10¹⁷ to 10²¹ per cm³ that give the coefficient the carriers' own sign, and leave the Fermi level within 0.5 eV of the gap.", "Doping only moves the Fermi level in the static crystal's bands, which is crude at 10²¹ per cm³. Phonon drag and polarons are left out, and whether the crystal can be so doped or so heated isn't calculated.", "The remaining notes are on the crystal's structure and ground state.", "The gap in r²SCAN is typically 20 to 30% too narrow, by our tests."], "caution": "The crystal's structure or ground state is in some doubt; see the notes after the results.", "values": {"net_doping_per_cm3": [1e+18, 1e+19, 1e+20, 1e+21], "seebeck_coefficient_microvolt_per_K": {"300 K": [-575, -378, -188, -50], "600 K": [-658, -460, -265, -95], "900 K": [-707, -509, -312, -131]}, "seebeck_coefficient_with_scattering_by_density_of_states_microvolt_per_K": {"300 K": [-534, -337, -155, -34], "600 K": [-620, -422, -229, -67], "900 K": [-667, -469, -273, -95]}, "seebeck_coefficient_by_axis_microvolt_per_K": {"best conducting": {"300 K": [-573, -375, -185, -49], "600 K": [-655, -457, -262, -93], "900 K": [-704, -506, -309, -129]}, "second": {"300 K": [-584, -386, -202, -59], "600 K": [-677, -479, -283, -108], "900 K": [-726, -528, -331, -146]}, "third": {"300 K": [-591, -393, -196, -52], "600 K": [-666, -468, -272, -96], "900 K": [-711, -513, -315, -128]}}, "conductivity_over_relaxation_time_1e18_per_ohm_m_s": {"300 K": [0.028, 0.28, 2.8, 27], "600 K": [0.027, 0.27, 2.7, 26], "900 K": [0.027, 0.27, 2.6, 25]}, "conductivity_over_relaxation_time_by_axis_1e18_per_ohm_m_s": {"best conducting": {"300 K": [0.07, 0.7, 6.9, 63], "600 K": [0.067, 0.67, 6.6, 62], "900 K": [0.064, 0.64, 6.4, 60]}, "second": {"300 K": [0.0069, 0.069, 0.72, 8.8], "600 K": [0.0078, 0.078, 0.79, 8.9], "900 K": [0.0083, 0.083, 0.84, 9.0]}, "third": {"300 K": [0.0069, 0.069, 0.71, 7.6], "600 K": [0.0073, 0.073, 0.73, 7.5], "900 K": [0.0073, 0.073, 0.73, 7.2]}}, "fermi_level_above_the_conduction_band_bottom_eV": {"300 K": [-0.11, -0.05, 0.02, 0.19], "600 K": [-0.27, -0.15, -0.02, 0.18], "900 K": [-0.45, -0.27, -0.09, 0.17]}, "conductivity_mass_in_electron_masses": {"300 K": [1.0, 1.0, 1.0, 1.1], "600 K": [1.0, 1.0, 1.0, 1.1], "900 K": [1.1, 1.1, 1.1, 1.1]}, "seebeck_mass_in_electron_masses": {"300 K": [1.9, 1.9, 1.9, 1.7], "600 K": [1.8, 1.8, 1.8, 1.7], "900 K": [1.7, 1.7, 1.7, 1.7]}, "highest_power_factor_over_relaxation_time_1e10_W_per_m_K2_s": {"300 K": 10, "600 K": 26, "900 K": 44}, "doping_at_that_power_factor_per_cm3": {"300 K": 2e+20, "600 K": 5e+20, "900 K": 8e+20}, "seebeck_coefficient_at_that_power_factor_microvolt_per_K": {"300 K": -145, "600 K": -145, "900 K": -147}, "gap_of_these_bands_eV": 4.9}, "structure": {"cell": {"a": 5.631, "b": 3.473, "c": 3.885, "beta": 112.48}, "sites": [["Li", "4i", 0.2167, 0, 0.2509], ["O", "4i", 0.1133, 0, 0.6837]], "relaxed_in": "r²SCAN", "starting_structure": "a calculated one from the Alexandria database"}, "ground_state": {"method": "r²SCAN", "program": "dft", "energy_above_hull_meV_per_atom": 22, "magnetic_order": "none"}, "notes_on_the_results": {"notes": ["The bands are r²SCAN's, corrected by a fit to HSE06's own levels at 94 k-points. Near the edges the fit misses a point that is left out of it by about 4 meV, on average.", "The bands have a gap of 4.90 eV, against a gap of 3.28 eV in r²SCAN with spin–orbit coupling.", "Within 0.3 eV of their bottom, the conduction bands have minima at the zone-boundary point k = (0, 0, 0.5) (one valley). Here k is in the reciprocal axes of the conventional cell. Valleys with a barrier of under 15 meV between them count as one.", "The remaining notes are on the crystal's structure and ground state.", "The crystal lies 22 meV per atom above another structure of this formula, one from the Materials Project in space group P6_3/mmc."]}, "run_times": {"this_property": ["r²SCAN+SOC single point with band energies, 2 runs (4 atoms, 245 k-points): 5 s (bands at 300 k-points) and 7 s (bands at 301 k-points) on 16 vCPUs (AMD EPYC).", "r²SCAN+SOC single point with band energies, 4 runs (4 atoms, 245 k-points): from 6 s (bands at 10 k-points) to 12 s (bands at 122 k-points) on 4 vCPUs (AMD EPYC), summing to 33 s.", "Gaussian-process model of a hybrid's correction to the bands, 3 runs: 1 s each on 4 vCPUs (AMD EPYC), summing to 3 s.", "HSE06+SOC single point with band energies, 2 runs (4 atoms, 144 k-points, light settings): 9 s (bands at 20 k-points) and 10 s (bands at 28 k-points) on 16 vCPUs (AMD EPYC).", "BoltzTraP2, band interpolation and Boltzmann transport (4 atoms, 3 bands, 749 irreducible k-points): 20 s on 4 vCPUs (AMD EPYC).", "BoltzTraP2, band interpolation and search for valleys (4 atoms, 3 bands, 749 irreducible k-points): 16 s on 4 vCPUs (AMD EPYC).", "Together these used 13 vCPU-minutes."]}}